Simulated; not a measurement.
{"formula": "TiO2", "space_group": "P4_2/mnm", "property": "the band gap in LAK, TASK, mTASK or HLE17, semilocal stand-ins for a hybrid", "method": {"name": "a meta-GGA made for gaps, starting from the crystal as relaxed in r²SCAN", "program": "VASP 6.6.1", "settings": {"functional": "TASK"}, "run_in": "TASK", "in_general": "Each meta-GGA is self-consistent on the ground state's structure and magnetic order, without spin–orbit coupling. In our tests against measured gaps, mean errors for s–p semiconductors and wide-gap insulators were: TASK +0.1 and −0.5 eV, mTASK +0.4 and +0.5, LAK −0.2 and −2.4, HLE17 −0.3 and −1.7, and r²SCAN −0.6 and −2.5. All were low for oxides with empty d shells, and TASK averaged −0.7 in oxides and fluorides. VASP gives the levels, and our own scripts find the band edges. Any check in GPAW calls Libxc through a wrapper of our own for LAK and HLE17, and makes some of its PAW files afresh."}, "structure": {"cell": {"a": 4.597, "c": 2.953}, "sites": [["Ti", "2a", 0, 0, 0], ["O", "4f", 0.3046, 0.3046, 0]], "relaxed_in": "r²SCAN", "starting_structure": "a measured one from the Crystallography Open Database"}, "values": {"band_gap_in_TASK_in_eV": 2.57, "excess_of_the_least_direct_gap_over_the_band_gap_in_TASK_in_eV": 0}, "notes_on_the_results": {"notes": ["Band gap in TASK, by VASP, on the structure that r²SCAN gave: 2.57 eV, direct, at Γ.", "Band gap in r²SCAN itself, by our DFT code in the ground state: 2.22 eV, direct, at Γ."]}, "run_times": {"this_calculation": ["VASP, TASK ground state and band-edge search (6 atoms, 144 k-points): 42 s on 16 vCPUs (AMD EPYC)."]}}